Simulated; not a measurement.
{"formula": "CaSn5", "space_group": "Immm", "property": "optical response and colour of a metal", "method": {"name": "r²SCAN", "program": "dft", "known_error": "In our tests on 21 metals, its reflectance near 633 nm missed the measured one by 4 percentage points in the median, but by 19 to 28 in copper, TiN and AuAl₂, and in an earlier test by 38 in VN."}, "notes": ["The spectrum is that of independent particles, without local fields or spin–orbit coupling. The free electrons' damping isn't calculated, but taken as 0.1 eV. The transitions between bands are smeared by 0.1 eV, and their lifetimes, which would smooth peaks and dips, are left out.", "A reflectance is a flat surface's at normal incidence, and the colour is that of its mirror reflection in daylight. They and ε are means over polarisations. The film is free-standing and has that mean ε, and the sunlight is AM1.5G. The sphere is far smaller than the wavelength, and a value for a range is a mean over photon energy.", "The lowest plasmon is taken as the first energy at which ε₁ rises through zero with an ε₂ under 2, or under 5 if that zero is sharp. The strongest peak of energy loss can lie far higher. Over 8 eV ε₁ often grazes zero, so the plasmon can be many eV wide, and another zero could have counted. Its energy hasn't been tested against measurement.", "The remaining notes are on the crystal's structure and ground state.", "r²SCAN puts grey tin, the reference for Sn, about 0.1 eV per atom too far below white tin, the metal (against the real difference in Mehl et al., arXiv:2010.07168). So a metal's formation energy can be about 0.1 eV too high for each Sn atom, as our fit to measured intermetallics also finds, with a wide scatter. That changes its energy above the hull only where elemental Sn is a competing phase."], "structure": {"cell": {"a": 4.472, "b": 6.825, "c": 11.052}, "sites": [["Ca", "2a", 0, 0, 0], ["Sn", "2d", 0.5, 0, 0.5], ["Sn", "8l", 0, 0.219, 0.3387]], "relaxed_in": "r²SCAN", "starting_structure": "a calculated one from the Alexandria database"}, "values": {"unscreened_plasma_energy_of_free_electrons_eV": 6.26, "least_unscreened_plasma_energy_over_polarisations_eV": 4.5, "polarisation_of_plasmon_and_onset": "along c", "lowest_plasmon_eV": 13.15, "interband_onset_eV": null, "reflectance_percent": {"450 nm": 77, "550 nm": 75, "633 nm": 78, "650 nm": 79}, "permittivity_at_633_nm": {"ε1": -24, "ε2": 19}, "interband_ε2": {"0.5 eV": 110, "0.75 eV": 74, "1 eV": 67, "1.25 eV": 48, "1.5 eV": 40, "2 eV": 18, "3 eV": 8.5, "5 eV": 5.3}, "plasmonic_quality_−ε1/ε2_at_633_nm": 1.2, "colour_CIELAB": {"L*": 90, "a*": 1, "b*": -1, "C*": 1}, "sunlight_absorbed_by_an_opaque_piece_percent": 22, "daylight_through_a_10_nm_film_percent": 19, "width_of_hyperbolic_range_eV": 0.0, "absorption_of_a_small_sphere_in_water_um2_per_um3": {"400 to 700 nm": 9.9, "700 to 1350 nm": 2.2}, "mean_interband_ε2_from_800_to_2500_nm": 65}, "ground_state": {"method": "r²SCAN", "program": "dft", "energy_above_hull_meV_per_atom": 98, "magnetic_order": "none"}, "notes_on_the_results": {"notes": ["The free electrons' plasma energy is 6.26 eV (6.7 along a, 4.5 along b and 7.3 along c). The plasmon is given for light polarised along c, where the crystal conducts best. With the transitions between bands, the lowest plasmon lies at 13.15 eV, where that polarisation's ε₁ rises through zero and ε₂, with the free electrons' part, is 0.18.", "For light polarised along c, the ε₂ of the transitions between bands is already over 1 at 0.3 eV, the lowest energy that is looked at, so no onset is given. A clear window, in which it stays under 1 just above the plasmon, is looked for only where the plasmon lies under 5 eV.", "At 633 nm, by axis, ε is −31 + 19i along a, −11 + 21i along b and −28 + 17i along c. Depending on the polarisation, it reflects 84% along a, 66% along b and 84% along c, a contrast of 18 points.", "The absorption of a small sphere of it in water has no strong, clear peak between 0.5 and 5 eV, but rises to 95 μm² per μm³ by 5 eV. The sphere's plasmon needs ε₁ near −3.5 and a small ε₂."]}, "run_times": {"this_property": ["r²SCAN single point with independent-particle optics (6 atoms, 432 k-points, 94 bands, k·p interpolation between the k-points): 1.9 min on 4 vCPUs (Intel Xeon)."]}}